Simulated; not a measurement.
{"formula": "Au", "space_group": "Fm-3m", "property": "dilute substitutional solute", "of": {"solute": "Si"}, "method": {"name": "r²SCAN supercell, relaxed in a fixed cell and corrected for its strain", "program": "dft", "known_error": "In pure non-magnetic metals, plain r²SCAN missed 22 measured heats of solution by 0.13 eV on average and up to 0.5, 32 changes of volume by 0.6 Å³ and up to 3.8, with transition metals' the worst, and 18 bindings with a vacancy by 0.07 eV and up to 0.2, and all three heats at saturation were 0.3 to 0.7 eV too high."}, "notes": ["One atom of Si took the place of one of Au in a supercell of 48 atoms that repeats every 10.1 Å, and the atoms were relaxed in the fixed cell.", "No site between the atoms was calculated. Each relaxation kept its starting symmetry, so a lower form with less would have been missed. Zero-point motion and the entropy of vibrations are left out.", "The values leave out spin–orbit coupling."], "values": {"replaces": "Au", "heat_of_solution_from_its_element_eV": 0.94, "heat_of_solution_at_saturation_eV": 1.04, "change_of_volume_Å3_per_solute_atom": -2.0, "strongest_binding_with_a_neighbouring_vacancy_eV": 0.22}, "structure": {"cell": {"a": 4.124}, "sites": [["Au", "4a", 0, 0, 0]], "relaxed_in": "r²SCAN", "starting_structure": "a measured one from the Crystallography Open Database"}, "ground_state": {"method": "r²SCAN", "program": "dft", "energy_above_hull_meV_per_atom": 0, "magnetic_order": "none"}, "notes_on_the_results": {"notes": ["Its heat of solution is 0.94 eV, counted from Si (space group Fd-3m). At saturation the heat is 1.04 eV, with a chemical potential, counted from the element at 0 K, of −0.10 eV for Si, in equilibrium with solid Au₄Si from OQMD. That heat depends on how stable solid Au₄Si really is, for which only a predicted structure was used. The higher that is, the less dissolves.", "Relaxing moves the nearest atoms: 12 Au by 0.03 Å inwards on average. By the cell's stress and the host's bulk modulus, each atom of Si would shrink the crystal by 2.0 Å³, or 12% of a mean atom's volume. No moment was put on the solute.", "Its binding energy with a vacancy of Au at 2.92 Å is 0.22 eV, so they attract. There the Si moves 0.82 Å towards the empty site, which is 28% of the way. That is counted from the solute and the vacancy in cells of their own, with every cell corrected for its strain."]}, "run_times": {"this_property": ["Choice of a supercell: 2 s on 16 vCPUs (AMD EPYC).", "r²SCAN single point, 3 runs (1 atom, 8,640 k-points): 40 to 45 s each on 4 vCPUs (AMD EPYC), summing to 2.2 min.", "r²SCAN single point, 3 runs (180 k-points): from 2.2 min (48 atoms) to 6.0 min (47 atoms) on 16 vCPUs (AMD EPYC), summing to 12 min.", "r²SCAN relaxation in a fixed cell, 6 runs (3×3×3 k-mesh): from 43 s (48 atoms, 3 steps) to 3.6 min (47 atoms, 9 steps) on 16 vCPUs (AMD EPYC), summing to 8.6 min.", "Together these used 5.5 vCPU-hours.", "Its runs, timed or not, include those on the perfect crystal, but not any shared ones behind its elements' energies and its competing phases."]}}